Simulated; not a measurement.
{"step": "MoO2(acac)2* → MoO2(acac)* + acac*", "covered_by": "H*, 16 in the cell, or 9.1 a nm²", "abbreviations": {"acac": "acetylacetonate, C5H7O2"}, "face": "Mo(110)", "about": "Part of a network of reactions for the thermal atomic layer deposition of Mo on itself. The slab was cut from the crystal at rev-vdW-DF2's lattice (a = 3.149 Å), and is 6.7 Å thick, with its lowest 50% of atoms held. In rev-vdW-DF2's tests of this slab with Cl, CO and an adatom, a finer k-mesh than the energies' moved an energy of adsorption by up to 0.03 eV (1.5%), a wider cell (where the site was the same) by 0.02 eV (0.8%), and more held layers by 0.02 eV (0.9%), where the percentages are of those energies' mean size. ", "method": "Plane-wave PAW DFT in our DFT code. rev-vdW-DF2 made the structures and vibrations, from starts that learned potentials proposed, and r²SCAN+rVV10, optB88-vdW and RPBE are single points on those structures. optB88-vdW is close kin to rev-vdW-DF2, so their agreement shows little. RPBE has no dispersion, so it binds large fragments too weakly, to the slab and to each other. A star marks what is adsorbed. Energies are electronic, with no zero-point energy unless they say so. PET-MAD ran with D3 dispersion. The slab is Mo100, with its lowest 50 atoms held, in a cell of 1.75 nm² by 27.5 Å, with a dipole correction. Its k-mesh is 2×2 shifted for structures and 3×3 for energies, which are extrapolated from a Gaussian smearing of 0.2 eV. Each energy had a search for lower electronic states. rev-vdW-DF2's also tested for a magnet, and the other methods have spin only where it found one. In a bond or a structure the slab's atoms are marked (s) and the layer's (l), and z is from the slab's highest atom under the layer alone. Atoms count as bonded within 1.22 times the sum of their covalent radii plus 0.1 Å, and hollows of different stacking aren't told apart. Wavenumbers are with the slab held still, so by the reduced mass the stretch of a bond to one of its atoms is too low, by up to about half where that atom is much the lighter. The layer is held still too, so the stretch of a heavy atom's bond to one of its light atoms can be several times too low. The layer's copies are spectators, and whatever the equation names is added to them. Every structure has that same count, which stay whole on the slab but are arranged anew, and its energy is taken against the layer alone, as its own search arranged it, which needn't be the lowest way. What is added can squeeze the spectators into the rest of a small cell, which can cost more than on a wide face at this coverage. Only a metal atom that is added, bare or in a complex, may bond to spectators, and not if one of its ligands is their like. Any other bond to one counts as another species, and so as another step. Whether such a layer would form, or last at a process's temperature, isn't tested here. Each reactant and product is at its lowest found, in a cell of its own with the whole layer. But MoO2(acac)2* was sought by landing the free molecule, so a lower form may lie behind a barrier. A path may pass through such a form, and the values still count from the given one.", "the_layer_alone_in_rev-vdW-DF2": {"copies_by_their_bonds": {"H to 3 Mo": 16}}, "search": "The learned potential PET-MAD began 64 scans, tried tops in 64 further arrangements of the spectators, and refined the lowest. DFT tried 4 of its lowest paths, and a lower one may exist. Moves between sites, of the spectators too, are taken to be faster than the step.", "known_errors": ["Against 15 barriers of small molecules on Ru, Rh, Ir and NiAl, derived from measurements (three are those of functionals that match molecular beams, one of them RPBE), the mean absolute error was 0.41 eV (46% of the mean size) in rev-vdW-DF2, 0.50 (55%) in r²SCAN+rVV10, 0.35 (39%) in optB88-vdW and 0.16 (18%) in RPBE. On average rev-vdW-DF2 put the 7 from the gas 0.56 eV (77%) too low, the 5 splittings on the surface 0.29 eV (31%) too low and the 3 recombinations 0.28 eV (22%) too high. In rev-vdW-DF2, 29 differences between them of over 0.2 eV (0.87 on average) were 58% off, and 86% had the right sign. So rev-vdW-DF2 missed our pass mark (0.2 eV and 25%, with differences under 50% off and 85% right in sign). RPBE met it. Trends between faces are barely tested. No measured case had a halogen, a precursor or a large ligand, or was on Mo or a silicide.", "In all 26 whole reactions that were checked against tabulated enthalpies (of metal halides, carbonyls and RuO₄), all four methods put the way from the gaseous precursor to the film too far uphill, by a mean 1.6 to 1.9 eV a molecule (47% to 57% of the mean size). Their spread doesn't show this error, and how it's shared among the steps is unknown.", "That check is of clean faces. Among spectators only two values were checked, water's binding among O on Ru and CO's barrier to burning among O on Rh (with 0.44 of a layer, against the measured 0.5), and the mean absolute error was 0.18 eV (20% of the mean size) in rev-vdW-DF2, 0.33 (37%) in r²SCAN+rVV10, 0.18 (21%) in optB88-vdW and 0.27 (30%) in RPBE. These are too few for a pass.", "A lower arrangement may exist. A fragment that is no step's reactant has seldom had such a start.", "Of 161 random states and tops on covered faces, a search twice as long from another seed found one lower by over 0.1 eV for 29 (18%), by 1.12 eV at most, and only a higher one for 25. It found one for 1 of the 2 that had none.", "In 14 random cases with no spin in the narrower cells, VASP's r²SCAN+rVV10 gave the saddles' heights over their two ends within 0.008 eV of this program's on average (1.0% of their mean size), and 0.04 eV at worst."], "outcome": "On the lowest proposed path DFT couldn't converge this step's saddle, so the barrier is only an estimate, which may be too high or too low. The top is no stationary point: DFT relaxed it with its reacting coordinates held where PET-MAD's path was highest, and with springs on any other bond within the adsorbate that was about to part. Its distances from the slab were held too, as a first relaxation slid away from that point or was otherwise unsound. ", "top_above_the_free_molecule_eV": {"clean": {"rev-vdW-DF2": -5.96, "r²SCAN+rVV10": -6.57, "optB88-vdW": -5.92, "RPBE": -2.52}}, "entrance": "PET-MAD pressed the molecule through the layer onto the slab and lifted it off in several ways, and DFT relaxed only the highest point of the lowest one or two, with the height of its centre held and springs that keep its bonds from stretching far, which can raise it. A point whose layer then moved by over 0.8 Å is passed over, so the easiest way in may be lower. It lay 3.2 Å from the slab, and at -0.81 eV against the free molecule in rev-vdW-DF2. So no clear barrier over the gas was seen, but the potential may hide one further in. In rev-vdW-DF2 it takes 0.5 eV/Å to hold it there, so it's on a steep slope, and the top lies elsewhere.", "in_rev-vdW-DF2": {"apart": {"MoO2(acac)2*": "Mo to 4 Mo; C to 1 Mo (×2); O to 1 Mo; O to 3 Mo (×2)"}, "at_the_top": {"bonds_to_the_slab_Å": {"Mo1–Mo(s)": [2.41, 2.99, 3.21], "C8–Mo(s)": [2.47, 2.54], "C10–Mo(s)": [2.12], "O15–Mo(s)": [2.14, 2.18, 2.22], "O30–Mo(s)": [2.07, 2.07, 2.21], "O31–Mo(s)": [2.07, 2.12, 2.12]}, "own_bonds_Å": {"C2–C6": 1.5, "Mo1–O7": 2.04, "C6–O7": 1.31, "C6–C8": 1.45, "C8–C10": 1.48, "C10–C11": 1.49, "C10–O15": 1.41, "C16–C20": 1.5, "Mo1–O21": 2.05, "C20–O21": 1.29, "C20–C22": 1.41, "C22–C24": 1.4, "C24–C25": 1.5, "Mo1–O29": 2.03, "C24–O29": 1.3, "Mo1–O30": 2.1, "Mo1–O31": 2.17}, "bader_charge_e": -2.54, "bader_charges_e": {"Mo1": 1.62, "C2": 0.03, "C6": 0.58, "O7": -1.17, "C8": -0.21, "C10": 0.29, "C11": 0.04, "O15": -1.1, "C16": 0.02, "C20": 0.73, "O21": -1.12, "C22": -0.04, "C24": 0.7, "C25": 0.02, "O29": -1.11, "O30": -1.11, "O31": -1.1}, "work_function_eV": {"the_layer_alone": 4.84, "with_it": 3.83}, "wavenumbers_cm-1": "121i 28 46 54 72 86 104 107 118 138 148 151 159 172 177 195 206 221 225 236 246 260 289 305 340 346 362 378 402 407 416 424 439 442 475 502 510 529 552 579 620 626 662 776 782 794 897 922 925 934 978 990 996 1006 1009 1009 1010 1108 1149 1170 1210 1263 1266 1335 1344 1346 1347 1350 1359 1400 1409 1410 1415 1422 1425 1427 1429 1476 1510 2904 2911 2917 2926 2976 2992 2996 3001 3014 3027 3045 3046 3052 3107", "to_the_nearest_spectators_Å": ["H4–H(l) 2.26", "C10–H(l) 2.35", "H5–H(l) 2.40"]}}, "doubts": ["Some of these results are doubtful; see the notes after them."], "notes_on_the_results": {"doubts": ["In rev-vdW-DF2 1 of 4 starts of MoO2(acac)2* on the clean face didn't stay as they were. The lowest of those became MoO(acac)2* + O*, 0.04 eV below the given state, which may be short-lived."]}, "run_times": ["a search for a fragment's layers with the learned potential PET-MAD (142 atoms): 2,122 s on 16 vCPUs (AMD EPYC).", "anneals by molecular dynamics, and relaxations with a learned potential, and not DFT (116 atoms): 119 s on one shared H100.", "relaxations with a learned potential, and not DFT (116 atoms): 2 s on one shared H100.", "rev-vdW-DF2 relaxation of a slab in our DFT code, 4 runs (116 atoms): 77 to 88 s each on 16 vCPUs (AMD EPYC).", "rev-vdW-DF2 single point on a slab in our DFT code, with a search for lower electronic states, 2 runs (116 atoms): 53 to 385 s each on 16 vCPUs (AMD EPYC).", "a search for a fragment's poses with the learned potential PET-MAD (131 atoms): 2,301 s on 16 vCPUs (AMD EPYC).", "a search for a step's saddles with the learned potential PET-MAD, 2 runs (131 to 147 atoms): 2,277 to 7,334 s each on 16 vCPUs (AMD EPYC).", "a search for a fragment's poses among spectators with the learned potential PET-MAD (147 atoms): 2,275 s on 16 vCPUs (Intel Xeon).", "rev-vdW-DF2 search for a saddle and its ends in our DFT code, with the learned potential PET-MAD choosing the steps (147 atoms): 16,523 s on 16 vCPUs (AMD EPYC).", "a run of our DFT code that needed more memory, 2 runs (116 to 147 atoms): 600 to 779 s each on 16 vCPUs (AMD EPYC, Intel Xeon).", "rev-vdW-DF2 single point on a slab in our DFT code, with a search for lower electronic states, 2 runs (116 to 147 atoms): 285 to 577 s each on 32 vCPUs (AMD EPYC, Intel Xeon).", "r²SCAN+rVV10 single point on a slab in our DFT code, with a search for lower electronic states, 2 runs (116 to 147 atoms): 352 to 491 s each on 16 vCPUs (AMD EPYC).", "optB88-vdW single point on a slab in our DFT code, with a search for lower electronic states, 2 runs (116 to 147 atoms): 93 to 148 s each on 16 vCPUs (AMD EPYC).", "RPBE single point on a slab in our DFT code, with a search for lower electronic states, 2 runs (116 to 147 atoms): 80 to 220 s each on 16 vCPUs (AMD EPYC, Intel Xeon).", "rev-vdW-DF2 relaxation of a held top in our DFT code, with the learned potential PET-MAD choosing the steps (147 atoms): 196 s on 16 vCPUs (AMD EPYC).", "rev-vdW-DF2 force constants of an adsorbate by finite differences in our DFT code, 6 runs (147 atoms): 1,115 to 2,619 s each on 16 vCPUs (AMD EPYC, Intel Xeon)."]}